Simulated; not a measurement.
{"formula": "Li4IBrCl2", "space_group": "Pmn2_1", "property": "orbital make-up of the electronic states", "method": {"name": "r²SCAN+rVV10, with Löwdin's projections of the states", "program": "our DFT code", "known_error": "In our tests on 61 crystals, our DFT code and VASP agreed within 0.05 eV on a centre and 1 point on a share nine times in ten, but another choice of orbitals often changes a share by 10 to 60% of itself, and typically moves a centre by 0.1 eV, or by 0.3 for an early metal's d and 0.7 for a metal's p."}, "notes": ["Our DFT code projects the states on free atoms' orbitals, made orthogonal by Löwdin's method, and our own script averages over energy, so counts and shares are approximate.", "A shell's centre is the mean energy of the middle 80% of its filled states, over all its element's atoms, and its marks are the means around their 10% and 90% points. Its count includes its share of the bonds, so a formally empty shell has one too.", "Energies are from the valence-band top, and states are counted down to −17 eV. A shell may have gaps between its marks, so its centre is a mean and needn't be a level. Weight in a distant band can pull a mark far out, and the centre too.", "The shares of the highest filled and the lowest empty state are means over any states that are degenerate with them. Those within 0.3 eV can differ, since a flatter band nearby can outweigh that state.", "These states are calculated without spin–orbit coupling, which would split Br 4p and I 5p.", "The remaining notes are on the crystal's structure and ground state.", "The gap of a halide in r²SCAN+rVV10 is typically 25 to 35% too narrow, by our tests.", "With spin–orbit coupling a gap in r²SCAN+rVV10 is usually too narrow, so it needn't be nearer the real one than the gap without."], "caution": "Some of these results are doubtful; see the notes after them.", "values": {"filled_shells": {"I 5p": {"electrons_per_atom": 5.7, "centre_eV": -0.51, "lower_mark_eV": -1.9, "upper_mark_eV": -0.2}, "Br 4p": {"electrons_per_atom": 5.7, "centre_eV": -1.45, "lower_mark_eV": -2.4, "upper_mark_eV": -0.7}, "Cl 3p": {"electrons_per_atom": 5.8, "centre_eV": -2.21, "lower_mark_eV": -2.7, "upper_mark_eV": -1.3}}, "shares_within_0.3_eV_of_the_valence_band_top_percent": {"I 5p": 74, "Br 4p": 18, "Cl 3p": 7, "the rest": 2}, "shares_within_0.3_eV_of_the_conduction_band_bottom_percent": {"I 5p": 1, "Cl 3p": 1, "Br 4p": 1, "the rest": 98}, "shares_of_the_highest_filled_state_percent": {"I 5p": 70, "Br 4p": 25, "Cl 3p": 5, "the rest": 1}, "shares_of_the_lowest_empty_state_percent": {"the rest": 100}}, "structure": {"cell": {"a": 8.243, "b": 7.074, "c": 6.549}, "sites": [["Li", "2a", 0, 0.1694, 0], ["Li", "2a", 0, 0.7967, 0.4567], ["Li", "4b", 0.2368, 0.6405, 0.9274], ["I", "2a", 0, 0.1696, 0.5725], ["Br", "2a", 0, 0.8148, 0.0714], ["Cl", "4b", 0.2492, 0.3353, 0.0693]], "relaxed_in": "r²SCAN+rVV10", "starting_structure": "a calculated one from the Alexandria database"}, "ground_state": {"method": "r²SCAN+rVV10", "program": "our DFT code", "energy_above_hull_meV_per_atom": 24, "magnetic_order": "none"}, "notes_on_the_results": {"notes": ["The rest of the states lies in shells that aren't named, such as most elements' outer s, or in no orbital, as between the atoms. At the conduction-band bottom it is so large that the named shells are a poor description. Most metals' empty p shells aren't projected on, so their neighbours' counts and shares take in part of that weight."]}, "run_times": {"this_property": ["Our DFT code, r²SCAN+rVV10 single point with density of states (16 atoms, 48 k-points, 504-point k-mesh for the density of states): 25 s on 16 vCPUs (AMD EPYC)."]}}